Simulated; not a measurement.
{"formula": "Y6ZnIn5", "space_group": "Cmmm", "property": "relaxed structure and formation energy", "method": {"name": "r²SCAN", "program": "dft", "known_error": "On alloys and other crystals with few anions or none in our tests, it missed measured formation enthalpies by 0.05 eV per atom and volumes by 1.5% on average. Its competing phases and elements may have used any of our builds. Put on one zero, their energies agreed within 0.13 meV per atom in nine of ten, but about one magnetic run in fifty ended in another state."}, "notes": ["A learned potential took the relaxation's first steps, and DFT finished it. No distortion of lower symmetry was looked for, except any that an order of spins or orbitals brings, so the crystal may be unstable against one.", "The hull is built from a list of measured and predicted phases of these elements, in the same method. Most of those were relaxed by a learned potential and then loosely by DFT, which in a few left the potential's cell as it was.", "In our tests the cohesive energies of 22 transition metals missed by 0.4 eV per atom on average, and a compound carries its elements' errors in proportion.", "The states at the Fermi level are averaged over about 0.1 eV.", "A label such as Y1 counts that element's sites, in the structure's order.", "The formation energy is relative to hcp Y (ferromagnetic in r²SCAN, unlike the real metal; the moments lower that metal by about 40 meV per Y atom), hcp Zn and tetragonal In.", "Our list of phases has no other structure of this formula, so none was compared."], "values": {"formation_energy_eV_per_atom": -0.574, "energy_above_hull_meV_per_atom": 28, "cohesive_energy_eV_per_atom": 3.76, "band_gap_eV": 0.0, "states_at_fermi_level_per_eV_per_atom": 0.47, "unenhanced_sommerfeld_coefficient_mJ_per_K2_per_mol_of_atoms": 1.11, "density_g_per_cm3": 6.29, "volume_Å3_per_atom": 25.81, "magnetic_order": "none", "dimensions_of_bonding": 3, "is_polar": false, "nearest_neighbours_Å": {"Y–Zn": 3.17, "Y–In": 3.19}, "neighbours": {"Y1": "6 In (2 at 3.19, 2 at 3.25 and 2 at 3.27 Å), 2 Zn at 3.20 Å and 6 Y (1 at 3.63, 4 at 3.69 and 1 at 3.82 Å)", "Y2": "1 Zn at 3.17 Å, 7 In at 3.20 to 3.26 Å and 6 Y at 3.66 to 3.80 Å", "Zn": "8 Y (4 at 3.17 and 4 at 3.20 Å) [cube]", "In1": "8 Y (4 at 3.20 and 4 at 3.25 Å)", "In2": "8 Y (2 at 3.19, 4 at 3.21 and 2 at 3.26 Å), 2 Zn at 3.71 Å and 4 In (2 at 3.72 and 2 at 3.74 Å)", "In3": "8 Y (4 at 3.24, 2 at 3.26 and 2 at 3.27 Å) and 6 In (2 at 3.69, 2 at 3.72 and 2 at 3.74 Å)"}, "lowest_mixture_of_other_formulas": [{"formula": "Y3In2", "space_group": "I4/mcm", "share_of_atoms": 0.417, "formation_energy_eV_per_atom": -0.592, "structure_is_by_analogy": true}, {"formula": "YIn", "space_group": "Cmcm", "share_of_atoms": 0.333, "formation_energy_eV_per_atom": -0.621, "structure_is_by_analogy": true}, {"formula": "YZnIn", "space_group": "P6_3mc", "share_of_atoms": 0.25, "formation_energy_eV_per_atom": -0.593, "structure_is_by_analogy": true}], "energy_above_that_mixture_meV_per_atom": 28}, "structure": {"cell": {"a": 5.265, "b": 15.799, "c": 7.448}, "sites": [["Y", "4k", 0, 0, 0.2436], ["Y", "8n", 0, 0.3365, 0.246], ["Zn", "2b", 0.5, 0, 0], ["In", "2c", 0.5, 0, 0.5], ["In", "4i", 0, 0.1659, 0], ["In", "4j", 0, 0.1682, 0.5]], "relaxed_in": "r²SCAN", "before_relaxation": {"source": "a guess, made by putting other elements into a known structure and scaling its cell", "space_group": "Cmmm", "cell": {"a": 5.309, "b": 15.954, "c": 7.432}, "sites": [["Y", "4k", 0, 0, 0.2498], ["Y", "8n", 0, 0.3335, 0.2481], ["Zn", "2b", 0.5, 0, 0], ["In", "2c", 0.5, 0, 0.5], ["In", "4i", 0, 0.1629, 0], ["In", "4j", 0, 0.167, 0.5]]}}, "notes_on_the_results": {"notes": ["The YIn in the mixture lies 17 meV per atom below a measured form, which is in space group Pm-3m (COD 1539397).", "The relaxed crystal is itself among the listed phases, one from Alexandria.", "No lower state came from starting with parallel or opposed spins."]}, "run_times": {"relaxation_and_ground_state": ["The learned potential PET-MAD, first guess at the structure, which DFT may not use (12 atoms): 13 s on 4 vCPUs (AMD EPYC).", "r²SCAN single point, 9 runs (12 atoms): from 11 s (120 k-points, light settings) to 58 s (120 k-points, spin-polarised, light settings) on 4 vCPUs (Intel Xeon), summing to 4.3 min.", "r²SCAN single point, 4 runs: from 13 s (12 atoms, 320 k-points) to 42 s (12 atoms, 120 k-points, spin-polarised, light settings) on 16 vCPUs (Intel Xeon), summing to 91 s.", "r²SCAN relaxation (12 atoms, 144 k-points, 4 steps): 28 s on 16 vCPUs (Intel Xeon).", "r²SCAN single point with band energies (12 atoms, 144 k-points, bands at 134 k-points): 17 s on 16 vCPUs (Intel Xeon).", "Together these used 54 vCPU-minutes."]}}